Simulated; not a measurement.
{"conductor": "Mo2N (fcc metal with ordered N in half of its octahedral holes)", "space_group": "I4_1/amd (141)", "shape": "a free-standing (100) film", "atoms_in_the_bare_cut's_repeat": "Mo8N4", "nominal_thickness_nm_at_r²SCAN's_lattice": 0.43, "series": ["The (100) films of Mo2N (fcc metal with ordered N in half of its octahedral holes)"], "about": "The ballistic conductance counts the channels that are open along the current, with the atoms at rest. It's the most that this perfect periodic structure could pass, with ideal contacts, and isn't a resistivity: a real line conducts far less once it's longer than a mean free path, and roughness can scatter its surface's states most.", "method": "Plane-wave PAW DFT in VASP, in r²SCAN, PBEsol, RPBE and PBEsol+SOC, at 450 eV, with the datasets N and Mo_pv, about 15 Å of vacuum and no dipole correction. The structure is r²SCAN's, and in PBEsol and RPBE it's scaled evenly to that method's own bulk volume, without being relaxed again. PBEsol+SOC adds spin–orbit coupling to PBEsol's converged potential, without further self-consistency. The self-consistent run, which gives the work function, has a Gaussian smearing of 0.06 eV, and k-points that span 60 Å or more. In its fixed potential we took the bands and their slopes at 586 k-points in r²SCAN, on a mesh that is 3 times as fine near the Fermi level. Our own script then continued each level linearly across its cell of that mesh, found the chemical potential at 300 K, and averaged the number of open channels over the electrons' energies. The bulk's values are calculated likewise, along the same direction. The nominal thickness is that of a layer that holds the conductor's atoms at the bulk's mean volume for an atom. The excess energy is at 0 K, over as much of the bulk crystal as its atoms make. 1 fΩ m² is 10⁻¹⁵ Ω m², and one quantum is 77.5 µS.", "structure_found_by": "It's a flat cut through the crystal. It keeps r²SCAN's bulk lattice along its plane, in the shortest repeat. PBEsol relaxed all its atoms, both as cut and from a shaken start with no symmetry. The shaken one ended no lower, to within 5 meV, so r²SCAN then relaxed the other. Longer repeats and other packings weren't searched, so it needn't be the lowest form, and a real film might reconstruct or break up. r²SCAN's relaxation has 0.1 eV of smearing, and k-points that span 40 Å or more. With those it also tried a start with parallel moments and one with mixed signs. No moment of 0.1 μB stayed that lowers the cell by 3 meV, so the final runs start with no spin.", "tests": "Our sums gave free electrons' exact conductance within 1% in one, two and three dimensions, but they can miscount at a node or a small gap, usually upwards, unless the mesh there is very fine. Several metals' bulk conductances are within about 1% of those that a second code, our DFT code, gave by another method, and CoSi's and CuAl2's within 3%. A finer mesh moved most tested bulks' by at most about 1%. In seven films, of Cu, Ru, Mo, NiAl, MoP, CoSi and NbAs, a cutoff of 600 eV, 5 Å more vacuum, denser k-points or a finer mesh for the bands moved r²SCAN's conductance by at most 1.1%, its excess energy by 0.4% and its work function by 0.03 eV (0.7%). ", "lab_check": "The conductance hasn't been checked against measurements. The work functions missed our check, on 24 clean faces of ten elements, in films of 1.5 nm or more, against Derry, Kern and Worth's recommended values (as arXiv:1902.07811 quotes them). On average r²SCAN's were 0.28 eV (5.9%) off, PBEsol's 0.20 eV (4.2%) and RPBE's 0.41 eV (8.7%), mostly too low, where our mark was 5%. Their changes between faces were 38 to 43% off, against a mark of 35%, though about 89% had the right sign.", "results": {"r²SCAN": {"ballistic_conductance_along": {"[010]": {"in_quanta_of_2e2_over_h_per_nm_of_width": 7.01, "per_area_of_the_cross_section_per_fOhm_m2": 1.28, "the_bulk's_per_fOhm_m2": 0.922, "over_the_bulk's": 1.38, "quanta_with_the_chemical_potential_shifted_by_eV": {"-0.2": 5.27, "-0.1": 6.74, "+0.1": 5.86, "+0.2": 4.8}, "conductivity_over_the_bulk's_if_all_states_had_one_lifetime": 1.29}, "[001]": {"in_quanta_of_2e2_over_h_per_nm_of_width": 5.45, "per_area_of_the_cross_section_per_fOhm_m2": 0.993, "the_bulk's_per_fOhm_m2": 0.853, "over_the_bulk's": 1.16, "quanta_with_the_chemical_potential_shifted_by_eV": {"-0.2": 4.39, "-0.1": 5.4, "+0.1": 4.96, "+0.2": 3.95}, "conductivity_over_the_bulk's_if_all_states_had_one_lifetime": 0.849}}, "density_of_states_at_the_chemical_potential_per_eV_and_atom_of_the_conductor": 0.981, "the_bulk's_density_of_states": 0.662, "work_function_eV": 4.06, "excess_energy_eV_per_atom": 0.686, "excess_energy_per_nominal_surface_J_m2": 1.96}, "PBEsol": {"lengths_scaled_by": 0.9936, "ballistic_conductance_along": {"[010]": {"in_quanta_of_2e2_over_h_per_nm_of_width": 7.09, "per_area_of_the_cross_section_per_fOhm_m2": 1.3, "the_bulk's_per_fOhm_m2": 0.954, "over_the_bulk's": 1.36, "quanta_with_the_chemical_potential_shifted_by_eV": {"-0.2": 4.89, "-0.1": 6.83, "+0.1": 5.47, "+0.2": 5.25}, "conductivity_over_the_bulk's_if_all_states_had_one_lifetime": 1.24}, "[001]": {"in_quanta_of_2e2_over_h_per_nm_of_width": 5.25, "per_area_of_the_cross_section_per_fOhm_m2": 0.962, "the_bulk's_per_fOhm_m2": 0.892, "over_the_bulk's": 1.08, "quanta_with_the_chemical_potential_shifted_by_eV": {"-0.2": 4.46, "-0.1": 5.28, "+0.1": 5.04, "+0.2": 4.76}, "conductivity_over_the_bulk's_if_all_states_had_one_lifetime": 0.829}}, "density_of_states_at_the_chemical_potential_per_eV_and_atom_of_the_conductor": 0.97, "the_bulk's_density_of_states": 0.718, "work_function_eV": 4.18, "excess_energy_eV_per_atom": 0.752, "excess_energy_per_nominal_surface_J_m2": 2.17}, "RPBE": {"lengths_scaled_by": 1.0072, "ballistic_conductance_along": {"[010]": {"in_quanta_of_2e2_over_h_per_nm_of_width": 7.05, "per_area_of_the_cross_section_per_fOhm_m2": 1.27, "the_bulk's_per_fOhm_m2": 0.923, "over_the_bulk's": 1.38, "quanta_with_the_chemical_potential_shifted_by_eV": {"-0.2": 4.86, "-0.1": 6.64, "+0.1": 5.6, "+0.2": 5.24}, "conductivity_over_the_bulk's_if_all_states_had_one_lifetime": 1.28}, "[001]": {"in_quanta_of_2e2_over_h_per_nm_of_width": 5.27, "per_area_of_the_cross_section_per_fOhm_m2": 0.952, "the_bulk's_per_fOhm_m2": 0.864, "over_the_bulk's": 1.1, "quanta_with_the_chemical_potential_shifted_by_eV": {"-0.2": 4.28, "-0.1": 5.26, "+0.1": 4.97, "+0.2": 4.64}, "conductivity_over_the_bulk's_if_all_states_had_one_lifetime": 0.828}}, "density_of_states_at_the_chemical_potential_per_eV_and_atom_of_the_conductor": 1.04, "the_bulk's_density_of_states": 0.756, "work_function_eV": 3.92, "excess_energy_eV_per_atom": 0.575, "excess_energy_per_nominal_surface_J_m2": 1.62}, "PBEsol+SOC": {"lengths_scaled_by": 0.9936, "ballistic_conductance_along": {"[010]": {"in_quanta_of_2e2_over_h_per_nm_of_width": 6.24, "per_area_of_the_cross_section_per_fOhm_m2": 1.14, "the_bulk's_per_fOhm_m2": 0.941, "over_the_bulk's": 1.21, "quanta_with_the_chemical_potential_shifted_by_eV": {"-0.2": 4.52, "-0.1": 5.92, "+0.1": 4.95, "+0.2": 5.05}, "conductivity_over_the_bulk's_if_all_states_had_one_lifetime": 1.04}, "[001]": {"in_quanta_of_2e2_over_h_per_nm_of_width": 4.71, "per_area_of_the_cross_section_per_fOhm_m2": 0.863, "the_bulk's_per_fOhm_m2": 0.878, "over_the_bulk's": 0.982, "quanta_with_the_chemical_potential_shifted_by_eV": {"-0.2": 3.89, "-0.1": 4.61, "+0.1": 4.49, "+0.2": 4.23}, "conductivity_over_the_bulk's_if_all_states_had_one_lifetime": 0.701}}, "density_of_states_at_the_chemical_potential_per_eV_and_atom_of_the_conductor": 0.962, "the_bulk's_density_of_states": 0.723}}, "agreement_on_the_conductance_per_area": {"[010]": {"range_across_methods_as_percent_of_their_mean": 12, "it_is": "above the bulk's in every method"}, "[001]": {"range_across_methods_as_percent_of_their_mean": 14, "it_is": "within 3% of the bulk's in at least one method"}}, "inside_the_film": {"about": "In r²SCAN. The shares of the conductance along [010] weigh each state by its projections on the atoms' spheres, which favour d orbitals.", "layers": 2, "spacings_of_the_top_layers_in_the_bulk_and_here_A": [[2.128, 2.048]], "percent_of_the_conductance_by_layer_from_the_top": [["Mo4N2", 50.0], ["Mo4N2", 50.0]]}, "structure_in_r²SCAN": {"repeat_A": [[4.2553, 0.0, 0.0], [0.0, 7.925, 0.0]], "currents'_directions": {"[010]": [1.0, 0.0, 0.0], "[001]": [0.0, 1.0, 0.0]}, "atoms_A": [["N", 0.0, 5.981, 7.337], ["N", 2.128, 3.925, 7.337], ["Mo", 2.128, 9.732, 7.737], ["Mo", 0.0, 3.669, 7.504], ["Mo", 0.0, 8.099, 7.737], ["Mo", 2.128, 6.237, 7.504], ["N", 2.128, 2.019, 9.763], ["N", 0.0, 7.888, 9.763], ["Mo", 0.0, 5.769, 9.363], ["Mo", 2.128, 7.632, 9.596], ["Mo", 2.128, 4.137, 9.363], ["Mo", 0.0, 2.275, 9.596]]}, "run_times": ["r²SCAN relaxation of a bulk crystal, in VASP, 2 runs (6 atoms): 100 to 253 s each on 16 vCPUs (AMD EPYC).", "r²SCAN bands of a bulk crystal, in VASP (6 atoms): 854 s on 32 vCPUs (AMD EPYC).", "PBEsol relaxation of a bulk crystal, in VASP, 2 runs (6 atoms): 68 to 248 s each on 16 vCPUs (AMD EPYC).", "PBEsol bands of a bulk crystal, in VASP (6 atoms): 453 s on 32 vCPUs (AMD EPYC).", "RPBE relaxation of a bulk crystal, in VASP, 2 runs (6 atoms): 70 to 256 s each on 16 vCPUs (AMD EPYC).", "RPBE bands of a bulk crystal, in VASP (6 atoms): 467 s on 32 vCPUs (AMD EPYC).", "PBEsol bands with spin–orbit coupling of a bulk crystal, in VASP (6 atoms): 1,297 s on 32 vCPUs (AMD EPYC).", "PBEsol relaxation of a film, in VASP, 2 runs (12 atoms): 322 to 539 s each on 16 vCPUs (AMD EPYC).", "r²SCAN relaxation of a film, in VASP (12 atoms): 790 s on 16 vCPUs (AMD EPYC).", "r²SCAN single point of a film, in VASP, 2 runs (12 atoms): 489 to 519 s each on 16 vCPUs (AMD EPYC).", "r²SCAN bands of a film, in VASP (12 atoms): 7,101 s on 16 vCPUs (Intel Xeon).", "r²SCAN single point of a bulk crystal, in VASP (6 atoms): 500 s on 16 vCPUs (AMD EPYC).", "PBEsol bands of a film, in VASP (12 atoms): 3,651 s on 16 vCPUs (AMD EPYC).", "PBEsol single point of a bulk crystal, in VASP (6 atoms): 229 s on 16 vCPUs (AMD EPYC).", "RPBE bands of a film, in VASP (12 atoms): 2,683 s on 16 vCPUs (AMD EPYC).", "RPBE single point of a bulk crystal, in VASP (6 atoms): 113 s on 16 vCPUs (Intel Xeon).", "PBEsol bands with spin–orbit coupling of a film, in VASP (12 atoms): 13,909 s on 16 vCPUs (Intel Xeon)."]}